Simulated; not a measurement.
{"formula": "SrCo2AsP", "space_group": "I4mm", "property": "relaxed structure and formation energy", "method": {"name": "r²SCAN", "program": "dft", "known_error": "On magnetic metals in our tests, it missed measured formation enthalpies by 0.08 eV per atom and volumes by 2% on average. Its competing phases and elements may have used any of our builds. Put on one zero, their energies agreed within 0.13 meV per atom in nine of ten, but about one magnetic run in fifty ended in another state."}, "notes": ["A learned potential took the relaxation's first steps, and DFT finished it. No distortion of lower symmetry was looked for, except any that an order of spins or orbitals brings, so the crystal may be unstable against one.", "The hull is built from a list of measured and predicted phases of these elements, in the same method. Most of those were relaxed by a learned potential and then loosely by DFT, which in a few left the potential's cell as it was.", "In our tests the cohesive energies of 22 transition metals missed by 0.4 eV per atom on average, and a compound carries its elements' errors in proportion.", "The states at the Fermi level are averaged over about 0.1 eV.", "Our list of phases has no other structure of this formula, so none was compared.", "r²SCAN puts the magnetic metals Cr, Fe and Co too low in energy beside many of their compounds, so one that has been made can seem unstable, most of all where that element is among its competing phases. In our tests, the formation energies of CoSb, Co₂P, Zr₂Co, HfCo₂, FeGe, FeSi and Cr₃Si lay about 0.1 to 0.2 eV per atom above measured ones, but those of Pt's alloys with Cr or Fe (CrPt₃, FePt, FePt₃ and Fe₃Pt) lay about as far below.", "r²SCAN can give a metal moments that are too large, or that the real one lacks, and can choose the wrong order."], "caution": "Some of these results are doubtful; see the notes after them.", "values": {"formation_energy_eV_per_atom": -0.727, "energy_above_hull_meV_per_atom": 63, "cohesive_energy_eV_per_atom": 4.23, "band_gap_eV": 0.0, "states_at_fermi_level_per_eV_per_atom": 0.5, "unenhanced_sommerfeld_coefficient_mJ_per_K2_per_mol_of_atoms": 1.17, "density_g_per_cm3": 5.98, "volume_Å3_per_atom": 17.28, "magnetic_order": "ferromagnetic", "kind_of_order_is_decided_in_this_method": false, "net_moment_μB_per_formula_unit": 1.18, "dimensions_of_bonding": 3, "is_polar": true, "nearest_neighbours_Å": {"Co–P": 2.19, "Co–As": 2.31, "Sr–As": 3.24}, "neighbours": {"Sr": "4 As at 3.24 Å and 4 P at 3.25 Å [SrAs₄P₄ cube]", "Co": "2 P at 2.19 Å, 2 As at 2.31 Å and 4 Co at 2.73 Å [CoP₂As₂ tetrahedron, angles 105 to 124°]", "As": "4 Co at 2.31 Å and 4 Sr at 3.24 Å", "P": "4 Co at 2.19 Å and 4 Sr at 3.25 Å"}, "shortest_distances_of_other_pairs_Å": {"Sr–Co": 3.38, "Sr–Sr": 3.87}, "lowest_mixture_of_other_formulas": [{"formula": "Co2P", "space_group": "Fm-3m", "share_of_atoms": 0.6, "formation_energy_eV_per_atom": -0.455, "structure_is_by_analogy": true}, {"formula": "SrAs", "space_group": "P-62m", "share_of_atoms": 0.4, "formation_energy_eV_per_atom": -1.291, "structure_is_from": "the Materials Project"}], "energy_above_that_mixture_meV_per_atom": 63}, "structure": {"cell": {"a": 3.867, "c": 11.555}, "sites": [["Sr", "2a", 0, 0, 0], ["Co", "4b", 0, 0.5, 0.2399], ["As", "2a", 0, 0, 0.3497], ["P", "2a", 0, 0, 0.6516]], "relaxed_in": "r²SCAN", "before_relaxation": {"source": "a calculated one from the Open Quantum Materials Database", "space_group": "I4mm", "cell": {"a": 3.843, "c": 11.625}, "sites": [["Sr", "2a", 0, 0, 0], ["Co", "4b", 0, 0.5, 0.2398], ["As", "2a", 0, 0, 0.3531], ["P", "2a", 0, 0, 0.6477]]}}, "notes_on_the_results": {"notes": ["Through its 4 As and 4 P, Sr shares faces with 4 Sr, edges with 4 Sr and 8 Co, and corners with 16 Co. Through its 2 As and 2 P, Co shares edges with 4 Sr and 4 Co, and corners with 8 Sr and 4 Co (Co–P/As–Co 113 to 124°).", "The formation energy is relative to fcc Sr (ferromagnetic in r²SCAN, unlike the real metal; the moments lower that metal by about 8 meV per Sr atom), ferromagnetic fcc Co (lower in r²SCAN than its usual form), black As (not its usual form) and black P (measured enthalpies usually start from red P or else from white P, which lies higher).", "The Co₂P in the mixture lies 50 meV per atom below a measured form, which is in space group Pnma (COD 9009202).", "The magnetic order is undecided, since the lowest states are too close to rank with confidence."]}, "run_times": {"relaxation_and_ground_state": ["The learned potential PET-OMat, first guess at the structure, which DFT may not use (5 atoms): 7 s on 4 vCPUs (Intel Xeon).", "r²SCAN single point, 8 runs: from 8 s (5 atoms, 512 k-points, light settings) to 26 s (10 atoms, 256 k-points, spin-polarised, light settings) on 4 vCPUs (AMD EPYC), summing to 2.4 min.", "r²SCAN single point, 5 runs (spin-polarised): from 15 s to 28 s (both of those: 20 atoms, 128 k-points, light settings) on 16 vCPUs (AMD EPYC), summing to 1.9 min.", "r²SCAN relaxation (5 atoms, 512 k-points, spin-polarised, 6 steps): 30 s on 4 vCPUs (AMD EPYC).", "r²SCAN relaxation, 3 runs (10 atoms, spin-polarised): from 23 s (256 k-points, 6 steps) to 33 s (600 k-points, 4 steps) on 16 vCPUs (AMD EPYC), summing to 79 s.", "r²SCAN single point, 2 runs (spin-polarised, light settings): 50 s (5 atoms, 512 k-points) and 75 s (10 atoms, 256 k-points) on 4 vCPUs (AMD EPYC).", "r²SCAN single point with band energies (5 atoms, 1,200 k-points, bands at 210 k-points, spin-polarised): 16 s on 16 vCPUs (AMD EPYC).", "Together these used 75 vCPU-minutes."]}}